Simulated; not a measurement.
{"formula": "MgSnF6", "space_group": "R-3", "property": "surface energy and band edges", "of": {"face": "(0 1 -1 2)", "termination": "half a plane of F, with 2 F at 1.45 Å and MgSn at 1.88 Å beneath it as cut"}, "method": {"name": "r²SCAN on a slab, with HSE06 for the band edges that are marked so", "program": "dft", "known_error": "In our tests on ten faces, ionisation energies were on average 0.4 eV off in HSE06 and 0.8 in r²SCAN, and up to 1.1 and 1.7 too low (MgO), and seven faces' affinities 0.3 and 0.4 eV off on average, and up to 0.9 and 1.2; the surface energy is untested."}, "notes": ["The band edges are the crystal's own, and leave out the face's states in the gap.", "The cut leaves half of one plane on each side, and a face that ends in a whole plane can have very different values.", "The cut breaks 7.0 Mg–F (1.98 Å) bonds per nm², for the two new faces together.", "The slab is bare and stoichiometric. A learned potential (PET-OMat) chose its cut and starting positions, from which r²SCAN relaxed it, with its middle held. A reconstruction may have been missed.", "The values leave out spin–orbit coupling.", "The remaining notes are on the crystal's structure and ground state.", "The gap of a halide in r²SCAN is typically 25 to 35% too narrow, by our tests."], "caution": "Some of these results are doubtful; see the notes after them.", "structure": {"cell": {"a": 5.194, "c": 13.744}, "sites": [["Mg", "3a", 0, 0, 0], ["Sn", "3b", 0, 0, 0.5], ["F", "18f", -0.0006, 0.3875, 0.7503]], "relaxed_in": "r²SCAN", "starting_structure": "a calculated one from the Materials Project", "slab": {"atoms": 40, "thickness_A": 18.8, "surface_cell": {"a": 5.19, "b": 5.48, "gamma": 90.0}}}, "values": {"surface_energy_J_per_m2": 0.47, "ionisation_energy_eV": 11.39, "electron_affinity_eV": 5.07, "ionisation_energy_hse06_eV": 12.58, "electron_affinity_hse06_eV": 4.78, "gap_at_face_eV": 5.32, "filled_surface_states_above_valence_top_eV": 1.0, "tensile_surface_stress_averaged_over_directions_N_per_m": 0.1, "outer_atoms_move_out_from_slab_middle_A": {"F": 0.06}}, "ground_state": {"method": "r²SCAN", "program": "dft", "energy_above_hull_meV_per_atom": 0, "magnetic_order": "none"}, "notes_on_the_results": {"notes": ["The gap is wider than any in our tests, so the band edges may be off by more than in those.", "The remaining notes are on the crystal's structure and ground state.", "Learned potentials relaxed some other structures of this formula and put them higher, and DFT didn't calculate them, so one may still be lower."]}, "run_times": {"this_property": ["The learned potential PET-OMat, first guess at the structure, which DFT may not use (8 atoms): 7 s on 4 vCPUs (Intel Xeon).", "The learned potential PET-OMat, screening and relaxations of candidate slabs, 3 runs (at most 128 atoms): from 86 s (1 face) to 10 min (13 faces) on 16 vCPUs (AMD EPYC), summing to 13 min.", "r²SCAN relaxation in a fixed cell (24 atoms, 12 k-points, cell with vacuum, 6 steps): 18 s on 4 vCPUs (AMD EPYC 9R45).", "r²SCAN relaxation in a fixed cell, 5 runs (cell with vacuum): from 16 s (32 atoms, 9 k-points, 6 steps) to 32 s (48 atoms, 12 k-points, 7 steps) on 16 vCPUs (AMD EPYC), summing to 2.0 min.", "r²SCAN single point, 6 runs (cell with vacuum): from 9 s (24 atoms, 16 k-points) to 18 s (48 atoms, 12 k-points) on 16 vCPUs, summing to 87 s.", "r²SCAN single point, 6 runs: from 6 s (8 atoms, 120 k-points) to 24 s (32 atoms, 6 k-points, cell with vacuum) on 4 vCPUs, summing to 89 s.", "r²SCAN single point with band energies, 3 runs (cell with vacuum): from 29 s (40 atoms, 16 k-points, bands at 38 k-points) to 40 s (48 atoms, 12 k-points, bands at 29 k-points) on 16 vCPUs (AMD EPYC), summing to 1.8 min.", "r²SCAN single point with band energies (8 atoms, 4×4×4 k-mesh, bands at 1 k-point): 5 s on 4 vCPUs (AMD EPYC).", "HSE06 single point (8 atoms, 4×4×4 k-mesh): 7 s on 16 vCPUs (AMD EPYC).", "HSE06 single point, 3 runs (cell with vacuum): from 28 s to 35 s (both of those: 32 atoms, 6 k-points) on 16 vCPUs (AMD EPYC), summing to 95 s.", "Together these used 5.4 vCPU-hours.", "These runs were for 3 cuts of its faces together."]}}